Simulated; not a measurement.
{"formula": "Zn2Ga4Sn", "space_group": "C2/m", "property": "plasma frequency and Fermi velocity", "method": {"name": "r²SCAN", "program": "The DFT code and BoltzTraP2 26.3.1", "known_error": "In our tests on 28 metals, its plasma frequencies missed the measured ones by 13% in the median and were mostly too high, most of all in the magnets Fe and FeSn, at 1.7 and 2.6 times the measured."}, "notes": ["BoltzTraP2 interpolated the bands from 3573 irreducible k-points. The sums over the Fermi surface are at 300 K, without spin–orbit coupling. The plasma frequency is Drude's, unscreened. All electrons are taken to have one mean free path λ, which isn't calculated. Correlations that make electrons heavier are left out.", "The remaining notes are on the crystal's structure and ground state.", "r²SCAN puts grey tin, the reference for Sn, about 0.1 eV per atom too far below white tin, the metal (against the real difference in Mehl et al., arXiv:2010.07168). So a metal's formation energy can be about 0.1 eV too high for each Sn atom, as our fit to measured intermetallics also finds, with a wide scatter. That changes its energy above the hull only where elemental Sn is a competing phase."], "structure": {"cell": {"a": 9.313, "b": 6.604, "c": 4.932, "beta": 121.64}, "sites": [["Zn", "4i", 0.4898, 0, 0.2406], ["Ga", "8j", 0.2032, 0.197, 0.7014], ["Sn", "2a", 0, 0, 0]], "relaxed_in": "r²SCAN", "starting_structure": "a calculated one from the Alexandria database"}, "values": {"plasma_frequency_eV": 8.01, "rms_fermi_velocity_1e5_m_per_s": 12.1, "resistivity_times_mean_free_path_1e-16_ohm_m2": 9.71, "lowest_plasma_frequency_eV": 7.46, "highest_plasma_frequency_eV": 8.38, "resistivity_times_mean_free_path_along_best_axis_1e-16_ohm_m2": 8.99, "resistivity_times_mean_free_path_along_worst_axis_1e-16_ohm_m2": 10.8}, "ground_state": {"method": "r²SCAN", "program": "dft", "energy_above_hull_meV_per_atom": 129, "magnetic_order": "none"}, "notes_on_the_results": {"notes": ["The plasma frequency is 8.38 eV at 20° from the normal to the ab plane, 8.17 at 20° from a and 7.46 along b, with a root mean square of 8.01. On their own k-mesh, these sums have 0.31 states per eV and atom at the Fermi level.", "The resistivity times λ is 8.99 × 10⁻¹⁶ Ω m² at 29° from the normal to the ab plane, 9.50 at 10° from [10−1] and 10.8 along b, with a harmonic mean of 9.71."]}, "run_times": {"this_property": ["r²SCAN single point with band energies, 9 runs (7 atoms, 392 k-points): from 7 s (bands at 167 k-points) to 24 s (bands at 1,191 k-points) on 16 vCPUs (AMD EPYC), summing to 2.3 min.", "BoltzTraP2, band interpolation and Boltzmann transport, 3 runs (7 atoms, 8 bands): from 13 s (447 irreducible k-points) to 21 s (1,297 irreducible k-points) on 4 vCPUs (AMD EPYC), summing to 52 s.", "BoltzTraP2, band interpolation and Boltzmann transport (7 atoms, 8 bands, 3,573 irreducible k-points): 71 s on 32 vCPUs (AMD EPYC).", "Together these used 78 vCPU-minutes."]}}